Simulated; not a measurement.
{"formula": "LaYNi2Ga2", "space_group": "P-3m1", "property": "electric field gradients and quadrupole couplings", "method": {"name": "r²SCAN", "program": "our DFT code", "known_error": "In our tests on 74 crystals, 83 quadrupole couplings of various elements lay typically 10% from the measured ones, and within 25% four times in five, though small ones can be far off."}, "notes": ["The gradients are for atoms at rest. Vzz is the tensor's principal value of largest size. A coupling is the size of eQVzz/h, for the isotope's tabulated quadrupole moment Q (Stone, IAEA, INDC(NDS)-0833, 2021).", "The gradient at Ni is less sure than the known error says. In our repeats of gradients over 0.3 × 10²¹ V/m² that passed our other checks, our DFT code's and VASP's sizes differed by over a quarter at 17 of 48 sites of Ni and 12 of 44 of Ir, against 4% of all others."], "caution": "Some of these results are doubtful; see the notes after them.", "structure": {"cell": {"a": 4.269, "c": 7.553}, "sites": [["La", "1a", 0, 0, 0], ["Y", "1b", 0, 0, 0.5], ["Ni", "2d", "1/3", "2/3", 0.2787], ["Ga", "2d", "1/3", "2/3", 0.7244]], "relaxed_in": "r²SCAN", "starting_structure": "a calculated one from the Alexandria database"}, "values": {"sites": {"La": {"Vzz_1e21_V_per_m2": -10.7, "asymmetry": 0.0, "isotope": "139La", "quadrupole_coupling_size_MHz": 53.5, "highest_NQR_line_MHz": 11.5}, "Y": {"Vzz_1e21_V_per_m2": -2.18, "asymmetry": 0.0}, "Ni": {"Vzz_1e21_V_per_m2": 6.35, "asymmetry": 0.0, "isotope": "61Ni", "quadrupole_coupling_size_MHz": 24.9, "highest_NQR_line_MHz": 12.4}, "Ga": {"Vzz_1e21_V_per_m2": 12.9, "asymmetry": 0.0, "Vzz_axis": "along c", "isotope": "69Ga", "quadrupole_coupling_size_MHz": 53.5, "highest_NQR_line_MHz": 26.7}}}, "ground_state": {"method": "r²SCAN", "program": "our DFT code", "energy_above_hull_meV_per_atom": 62, "magnetic_order": "none"}, "notes_on_the_results": {"notes": ["By Löwdin's projections, Ga's p orbital along the axis of Vzz holds 0.72 electrons, and the two across it 0.92 each on average. These counts move charge from anions to cations, so they compare only between sites with like neighbours, and to about 0.03 electron. In our tests an imbalance of under 0.2 electron followed the gradient poorly.", "At La, Y and Ni, a coarser mesh of k-points may change the gradient by up to a quarter, or by 0.04 × 10²¹ V/m² where it is small."]}, "run_times": {"this_property": ["Our DFT code, r²SCAN single point with electric field gradients (6 atoms, 3,993 k-points): 17 s on 16 vCPUs (AMD EPYC).", "Our DFT code, r²SCAN single point with electric field gradients (6 atoms, 1,944 k-points): 37 s on 4 vCPUs (AMD EPYC).", "Our DFT code, r²SCAN single point (6 atoms, 972 k-points): 23 s on 4 vCPUs (AMD EPYC).", "Together these used 8.5 vCPU-minutes."]}}